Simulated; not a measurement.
{"formula": "Nd4V5Si4O22", "space_group": "P-1", "property": "effective masses", "method": {"name": "r²SCAN+U without spin–orbit coupling or phonons, as the bare bands' conductivity masses, averaged over each edge's carriers at 300 K", "program": "Our DFT code and BoltzTraP2 26.3.1", "known_error": "We have no test on magnets, whose masses depend strongly on the functional and the U."}, "notes": ["A carrier's mass is the harmonic mean over directions.", "The distance to the next band is the least at one k-point, among the states within 0.1 eV of the edge.", "A density-of-states mass is that of one band with both spins which would hold as many carriers.", "Real 4f levels, which are left out, can lie within the gap, and then take the place of a band edge.", "The moments are held in their order, which a real crystal may have lost at 300 K. Another order, even of nearly the same energy, can halve or double a heavy mass.", "Values are capped at 50 mₑ. A heavier mass is only rough, and the interpolation's noise can make it far too light.", "These masses can depend strongly on the U, and with the same U two codes differed by a quarter in one of our tests. Real carriers in such a crystal may hop as small polarons, which are left out.", "Coordinates of k are in the reciprocal axes of the conventional cell.", "The remaining notes are on the crystal's structure and ground state.", "Nd is calculated as trivalent, with its 4f electrons held in the core, so their moment and levels are left out. Its PAW file is pslibrary's, regenerated with an added f projector that was set by agreement with VASP.", "In our tests on oxides, the gap in r²SCAN with a U missed measured ones by 0.5 eV on average, and was about as often too wide as too narrow.", "r²SCAN+U can choose the wrong magnetic order, or give one to a crystal that really has none.", "With a U, an order of the d orbitals can distort a crystal far more than it really does."], "caution": "Some of these results are doubtful; see the notes after them.", "values": {"electron_mass_mₑ": 1.5, "electron_masses_by_direction_mₑ": {"at 2° from a": 0.54, "at 11° from the normal to the ac plane": 11, "normal to the ab plane": "over 50"}, "electron_density_of_states_mass_mₑ": 2.2, "effective_density_of_conduction_states_at_300_K_per_cm3": 8.2e+19, "conduction_bottom_at": "zone-boundary point k = (0.5, 0.5, 0.5)", "distance_to_the_next_conduction_band_of_its_spin_eV": 0.24, "distance_to_the_conduction_bottom_of_the_other_spin_eV": 0.75, "hole_mass_mₑ": 2.5, "hole_masses_by_direction_mₑ": {"at 14° from the normal to the bc plane": 1.5, "at 13° from b": 2.0, "normal to the ab plane": "over 50"}, "hole_density_of_states_mass_mₑ": 3.8, "effective_density_of_valence_states_at_300_K_per_cm3": 1.9e+20, "valence_top_at": "near k = (0.37, 0.7, 0.37)", "distance_to_the_next_valence_band_of_its_spin_eV": 0.0, "distance_to_the_valence_top_of_the_other_spin_eV": 2.35}, "structure": {"cell": {"a": 5.614, "b": 7.236, "c": 11.041, "alpha": 80.16, "beta": 89.72, "gamma": 67.55}, "sites": [["Nd", "2i", 0.1332, 0.7125, 0.2568], ["Nd", "2i", 0.4152, 0.145, 0.251], ["V", "1a", 0, 0, 0], ["V", "1b", 0, 0, 0.5], ["V", "1c", 0, 0.5, 0], ["V", "1d", 0.5, 0, 0], ["V", "1e", 0.5, 0.5, 0], ["Si", "2i", 0.2011, 0.5921, 0.7293], ["Si", "2i", 0.3669, 0.2754, 0.5428], ["O", "2i", 0.0137, 0.4511, 0.1835], ["O", "2i", 0.0624, 0.8229, 0.6604], ["O", "2i", 0.1503, 0.7001, 0.0143], ["O", "2i", 0.2165, 0.1209, 0.5835], ["O", "2i", 0.2383, 0.0448, 0.868], ["O", "2i", 0.2466, 0.4367, 0.6348], ["O", "2i", 0.2723, 0.9557, 0.1297], ["O", "2i", 0.3233, 0.3747, 0.4009], ["O", "2i", 0.3298, 0.8441, 0.408], ["O", "2i", 0.3607, 0.2863, 0.0221], ["O", "2i", 0.4649, 0.548, 0.8079]], "relaxed_in": "r²SCAN+U (U = 1 eV on V)", "starting_structure": "a measured one from the Crystallography Open Database"}, "ground_state": {"method": "r²SCAN+U", "program": "our DFT code", "energy_above_hull_meV_per_atom": 0, "magnetic_order_without_4f_moments": "ferromagnetic", "kind_of_order_is_decided_in_this_method": false}, "notes_on_the_results": {"notes": ["Electrons, whose edge lies at the zone-boundary point k = (0.5, 0.5, 0.5): 0.54 mₑ at 2° from a, 10.6 at 11° from the normal to the ac plane and 340 normal to the ab plane, with a harmonic mean of 1.53. Their density-of-states mass, that of one band with both spins which would hold as many carriers as all their valleys do, is 2.21 mₑ. At the edge's own wavevector, the next band of its spin lies 0.34 eV higher. Among the states within 0.1 eV of the edge, that vertical distance falls to about 0.24 eV. The other spin's edge lies about 0.75 eV higher.", "Holes, whose edge lies at a point near k = (0.37, 0.7, 0.37): 1.48 mₑ at 14° from the normal to the bc plane, 1.99 at 13° from b and over 380 normal to the ab plane, with a harmonic mean of 2.54. Their density-of-states mass, that of one band with both spins which would hold as many carriers as all their valleys do, is 3.85 mₑ. At the edge's own wavevector, the next band of its spin lies 0.18 eV lower. Among the states within 0.1 eV of the edge, that vertical distance falls to zero. The other spin's edge lies about 2.35 eV lower.", "HSE06 puts the valence top at zone-boundary point k = (0.5, 0.5, 0.5), so the holes' masses may differ from these.", "The gap of these bands, 0.34 eV, is well under HSE06's, 1.28, but HSE06 can overstate the gaps of such compounds, so either may be the nearer.", "The real crystal may be a metal, without these band edges.", "The remaining notes are on the crystal's structure and ground state.", "The crystal's relaxation began in space group C2/m with 35 atoms in the primitive cell, and didn't keep that symmetry.", "The magnetic order is undecided, since the lowest states are too close to rank with confidence."]}, "run_times": {"this_property": ["Our DFT code, r²SCAN+U single point with band energies, 6 runs (35 atoms, 105 k-points, spin-polarised): from 53 s (bands at 1 k-point) to 2.5 min (bands at 320 k-points) on 16 vCPUs (AMD EPYC), summing to 12 min.", "BoltzTraP2, band interpolation and Boltzmann transport (35 atoms, 8 bands, 600 irreducible k-points): 7 s on 4 vCPUs (Intel Xeon).", "Together these used 3.1 vCPU-hours."]}}